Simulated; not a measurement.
{"formula": "NdSb", "space_group": "Fm-3m", "property": "Seebeck coefficient against doping and temperature", "of": {"carriers": "holes"}, "method": {"name": "Boltzmann equation at a constant relaxation time, on r²SCAN's bands with spin–orbit coupling and without rVV10", "program": "VASP 6.6.1 and BoltzTraP2 26.3.1", "known_error": "In our tests on six undoped semimetals at 300 K, it had the wrong sign in four, and missed the measured coefficients by 9 to 177 μV/K. In later tests with our DFT code on ScAs and WSi₂, whose bands overlap by over 1 eV, it had the right signs, and missed their small coefficients by up to 7 μV/K. Our only test on a doped crystal whose bands overlap by over 0.1 eV in r²SCAN was Cu₃SbSe₄, which is really a semiconductor, and there it missed measured coefficients by up to 340 μV/K."}, "notes": ["The bands are VASP's, with its own PAW files, since our DFT code can't give spin–orbit coupling with the PAW files that we made to hold 4f in the core. So their gap without the coupling can differ from the ground state's.", "Each mass is that of one parabolic band with as many holes and the same conductivity or Seebeck coefficient. Those are of the holes alone, and count the undoped crystal's own among them.", "While one sign of carrier conducts, the coefficient depends on how the relaxation time changes with energy, and not on its length. The second set of values has scattering in proportion to the density of states, which in doped crystals missed measurements by more, nearly always falling short, and sometimes had the wrong sign. Among undoped semimetals it had the measured sign in CoSi, NbP, NbAs, TaAs and ScAs, but on r²SCAN's bands not in Fe₂VAl.", "Doping only moves the Fermi level in the static crystal's bands, which is crude at 10²¹ per cm³. Phonon drag and polarons are left out, and whether the crystal can be so doped or so heated isn't calculated.", "The remaining notes are on the crystal's structure and ground state.", "Nd is calculated as trivalent, with its 4f electrons held in the core, so their moment and levels are left out. Its PAW file is pslibrary's, regenerated with an added f projector that was set by agreement with VASP.", "The ground state's values with spin–orbit coupling are our DFT code's without it, plus the changes that VASP finds in r²SCAN, since our DFT code can't add it with our PAW files that hold 4f electrons in the core."], "caution": "Some of these results are doubtful; see the notes after them.", "values": {"net_doping_per_cm3": [1e+18, 1e+19, 1e+20, 1e+21], "seebeck_coefficient_microvolt_per_K": {"300 K": [-8, -8, -7, 8], "600 K": [-15, -15, -13, 20], "900 K": [-20, -19, -16, 29]}, "seebeck_coefficient_with_scattering_by_density_of_states_microvolt_per_K": {"300 K": [-3, -3, -4, -1], "600 K": [-7, -7, -7, -5], "900 K": [-9, -9, -9, -8]}, "conductivity_over_relaxation_time_1e18_per_ohm_m_s": {"300 K": [95, 95, 92, 89], "600 K": [97, 96, 94, 93], "900 K": [99, 99, 97, 99]}, "undoped_seebeck_coefficient_microvolt_per_K": {"300 K": -8, "600 K": -15, "900 K": -20}, "undoped_seebeck_coefficient_with_scattering_by_density_of_states_microvolt_per_K": {"300 K": -3, "600 K": -7, "900 K": -9}, "undoped_conductivity_over_relaxation_time_1e18_per_ohm_m_s": {"300 K": 95, "600 K": 97, "900 K": 99}, "undoped_carriers_of_each_sign_per_cm3": {"300 K": 3.9e+20, "600 K": 4.1e+20, "900 K": 4.4e+20}, "fermi_level_below_the_valence_band_top_eV": {"300 K": [0.76, 0.76, 0.78, 1.04], "600 K": [0.76, 0.76, 0.79, 1.03], "900 K": [0.76, 0.76, 0.79, 1.02]}, "conductivity_mass_in_electron_masses": {"300 K": [0.26, 0.26, 0.27, 0.35], "600 K": [0.27, 0.27, 0.28, 0.35], "900 K": [0.28, 0.28, 0.29, 0.35]}, "seebeck_mass_in_electron_masses": {"300 K": [0.31, 0.31, 0.33, 0.62], "600 K": [0.33, 0.33, 0.35, 0.68], "900 K": [0.37, 0.37, 0.39, 0.71]}, "highest_power_factor_over_relaxation_time_1e10_W_per_m_K2_s": {"300 K": 0.61, "600 K": 3.6, "900 K": 8.1}, "doping_at_that_power_factor_per_cm3": {"300 K": 1e+21, "600 K": 1e+21, "900 K": 1e+21}, "seebeck_coefficient_at_that_power_factor_microvolt_per_K": {"300 K": 8, "600 K": 20, "900 K": 29}, "overlap_of_these_bands_eV": 1.1}, "structure": {"cell": {"a": 6.37}, "sites": [["Nd", "4a", 0, 0, 0], ["Sb", "4b", 0.5, 0.5, 0.5]], "relaxed_in": "r²SCAN+rVV10", "starting_structure": "a measured one from the Crystallography Open Database"}, "ground_state": {"method": "r²SCAN+rVV10", "program": "our DFT code", "energy_above_hull_meV_per_atom": 0, "magnetic_order_without_4f_moments": "none"}, "notes_on_the_results": {"notes": ["The undoped crystal's own electrons and holes change the coefficient by 10 μV/K or more up to 10²¹ per cm³ at 300 K, up to 10²¹ at 600 K and up to 10²¹ at 900 K, and the second set's often at heavier doping and lower temperature too. Those values, of which some even have their sign reversed, hang on the overlap, and on giving electrons and holes the same relaxation time. r²SCAN can close a real gap. In our DFT code and without spin–orbit coupling, HSE06 gives these bands no gap.", "The bands have an overlap of 1.10 eV, against an overlap of 0.93 eV without spin–orbit coupling. A narrow gap or an overlap can change much with the method, and these results with it. The 4f electrons of Nd are held in the core. That leaves out their moments, which would scatter the carriers, and their levels, which may lie in the gap and trap them.", "Within 0.3 eV of their top, the valence bands have maxima at Γ (one valley, shared by 2 bands).", "BoltzTraP2 interpolated the bands from 562 k-points that symmetry leaves distinct, and misses further points in and around the overlap by about 1 meV.", "If the real crystal has a gap, even HSE06 may leave it too narrow or closed, since the structure was relaxed without one, which can move the bonds that set it.", "The undoped values hang on the overlap, and the coefficient above all on the assumption that electrons and holes have the same relaxation time.", "The highest power factor is sought among the dopings of 10¹⁷ to 10²¹ per cm³ that give the coefficient the carriers' own sign, and leave the Fermi level within 0.5 eV of the overlap. At 300, 600 and 900 K it is still rising at one of those limits. At 300, 600 and 900 K its coefficient is under 100 μV/K in size, so the carriers' own conduction of heat would leave a poor thermoelectric."]}, "run_times": {"this_property": ["VASP, r²SCAN single point, 2 runs (2 atoms): 18 s (4×4×4 k-mesh, light settings) and 42 s (12×12×12 k-mesh) on 4 vCPUs (AMD EPYC).", "VASP, r²SCAN single point with band energies (2 atoms, 9×9×9 k-mesh, bands at 72 k-points): 98 s on 4 vCPUs (Intel Xeon).", "VASP, r²SCAN+SOC single point with band energies, 4 runs (2 atoms, 9×9×9 k-mesh): from 9.8 min (bands at 29 k-points) to 32 min (bands at 240 k-points) on 4 vCPUs (Intel Xeon), summing to 90 min.", "BoltzTraP2, band interpolation and Boltzmann transport (2 atoms, 8 bands, 562 irreducible k-points): 22 s on 4 vCPUs (Intel Xeon).", "BoltzTraP2, band interpolation and search for valleys (2 atoms, 8 bands, 562 irreducible k-points): 17 s on 4 vCPUs (Intel Xeon).", "Together these used 6.2 vCPU-hours."]}}